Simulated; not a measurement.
{"material": "amorphous Al₀.₈Si₀.₂O₁.₆ on Si", "family": "amorphous insulators on silicon, germanium and other cubic channels", "design": {"channel": "Si", "host": "Al", "guest": "Si", "share": 0.2, "nitrogen": 0}, "what": "one periodic stack of amorphous Al₀.₈Si₀.₂O₁.₆ and Si(001), with two interfaces", "formula": "Al40O96Si98", "method": "A stack is periodic, with two abrupt interfaces on Si(001), and has no native oxide, interlayer, hydrogen or fixed charge. The insulator has just enough extra anions to take the electrons of the faces' cut bonds. The insulator was melted and quenched between the faces by the learned potential PET-MAD, with every mass set to 25 u, under restraints that keep the channel whole, its back bonds free of anions, the anions apart and the film unpolarised. Then r²SCAN relaxed it for up to about eight steps at one k-point, with the channel's inner planes held, and lined up the two sides by the potentials at their atoms. The insulator's edges are medians over 6 cells of the glass alone, which PET-MAD quenched and r²SCAN relaxed. They are from PBE0 with 1/ε∞ of exact exchange, in one snapshot of PET-MAD's zero-point and 300 K vibrations. The channel's edges are HSE06's at r²SCAN's lattice, with the valence edge raised as spin–orbit coupling raises r²SCAN's. The code is our DFT code, but for the channel's lattice and spin–orbit shift and the glass's ε∞, which are VASP's.", "check_against_measurements": {"summary": "This method failed its check, against internal photoemission from one group on 12 channels and photoemission from seven groups on silicon. Between channels, a change in the insulator's conduction edge over the channel's valence edge was 0.68 eV off (root mean square), where 0.5 was allowed and predicting no change gives 0.70. A change of insulator was 0.69 eV off for electrons, against 0.64, and 0.87 for holes, against 0.92. Without silica, both were about twice as far off as predicting no change. Against internal photoemission, the conduction edges of insulators other than silica lay 0.5 eV too low on silicon, on average, and 0.5 eV too high on germanium. Barriers for holes were 0.7 eV too high on average, and Al₂O₃'s and HfO₂'s on silicon 0.9 to 2.3 eV too high. Nine of the alloy channels weren't compared, SiGe among them. The channel's gap, which the barrier for electrons subtracts, is unchecked, as are the density, the permittivity and the bonds.", "properties": {}}, "caveats": ["The potential feels no long-range field, and it sets where the ions near the interface end up, and so the interface's dipole. Melting eight pairs again in r²SCAN moved their mean barriers by up to 0.7 eV, and the standard errors leave that out.", "A stack has a gap if r²SCAN gives it over 0.3 eV at its one k-point. The others are averaged in, and the mean is unsound if they are the majority.", "By our own rule, a cell is partly crystallised if its cations' strongest Bragg peak is over half a perfect crystal's. Glassy ones have 0.15 to 0.4 of it, and some lie between.", "The hybrid's gaps of these glasses can miss those of real films by about 2 eV either way. Silica's is 9.9 eV against a measured 8.9 (Afanas'ev and Stesmans, 2000)."], "why_null": "On silicon, melts by this potential put the conduction edges of Al₂O₃, AlN and ZrO₂ 0.9 to 1.7 eV below those from internal photoemission, so such melts' barriers are left null where the cations are mostly Al or mostly Zr.", "against_photoemission": "This very pair wasn't compared. In the check's Al₂O₃ on Si, the insulator's conduction edge over the channel's valence edge is 1.37 eV below the median of 4 series of measurements (whose values span 0.6 eV), and the barrier for holes is 1.87 eV above the median of 6 series of measurements (whose values span 1.0 eV). This design may miss by another amount.", "this_stack": {"electron_barrier_ev": null, "hole_barrier_ev": null, "r2scan_gap_at_one_k_point_ev": 0.005}, "mean_of_all_stacks": {"electron_barrier_ev": null, "hole_barrier_ev": null, "percent_with_a_gap": 90.0}, "partly_crystallised": false, "strongest_bragg_peak_of_the_cations": 0.165, "mean_atom_of_the_channel_faces": {"bonds_to_insulator_anions": 1.938, "bonds_to_insulator_cations": 0.062, "bonds_along_the_face": 0.0, "share_with_under_four_bonds": 0.0}, "largest_force_left_ev_angstrom": 0.028, "quench_ps": 13.8, "structure_from_learned_potential": {"lattice_angstrom": [[10.88, 0.0, 0.0], [0.0, 10.88, 0.0], [0.0, 0.0, 32.308]], "sites_fractional": [["Si", 0.9796, 0.9611, 0.425], ["Si", 0.2665, 0.2855, 0.4242], ["Si", 0.0424, 0.5252, 0.422], ["Si", 0.2309, 0.7447, 0.4201], ["Si", 0.5345, 0.0231, 0.4302], ["Si", 0.727, 0.2427, 0.4214], ["Si", 0.4795, 0.4846, 0.4206], ["Si", 0.7873, 0.7479, 0.4165], ["Si", 0.1315, 0.3784, 0.3779], ["Si", 0.3752, 0.122, 0.3874], ["Si", 0.1184, 0.8735, 0.3766], ["Si", 0.3757, 0.6321, 0.3802], ["Si", 0.6185, 0.3744, 0.3774], ["Si", 0.8763, 0.1224, 0.3853], ["Si", 0.6309, 0.8726, 0.3842], ["Si", 0.894, 0.6164, 0.3748], ["Si", 0.9986, 0.2477, 0.3395], ["Si", 0.2522, 0.0029, 0.3396], ["Si", 0.003, 0.7506, 0.3335], ["Si", 0.254, 0.5056, 0.3363], ["Si", 0.493, 0.2448, 0.3381], ["Si", 0.7524, 0.0005, 0.3394], ["Si", 0.5036, 0.7544, 0.3388], ["Si", 0.7503, 0.4976, 0.3369], ["Si", 0.125, 0.125, 0.2947], ["Si", 0.375, 0.375, 0.2947], ["Si", 0.125, 0.625, 0.2947], ["Si", 0.375, 0.875, 0.2947], ["Si", 0.625, 0.125, 0.2947], ["Si", 0.875, 0.375, 0.2947], ["Si", 0.625, 0.625, 0.2947], ["Si", 0.875, 0.875, 0.2947], ["Si", 0.0, 0.0, 0.2526], ["Si", 0.25, 0.25, 0.2526], ["Si", 0.0, 0.5, 0.2526], ["Si", 0.25, 0.75, 0.2526], ["Si", 0.5, 0.0, 0.2526], ["Si", 0.75, 0.25, 0.2526], ["Si", 0.5, 0.5, 0.2526], ["Si", 0.75, 0.75, 0.2526], ["Si", 0.125, 0.375, 0.2105], ["Si", 0.375, 0.125, 0.2105], ["Si", 0.125, 0.875, 0.2105], ["Si", 0.375, 0.625, 0.2105], ["Si", 0.625, 0.375, 0.2105], ["Si", 0.875, 0.125, 0.2105], ["Si", 0.625, 0.875, 0.2105], ["Si", 0.875, 0.625, 0.2105], ["Si", 0.0, 0.25, 0.1684], ["Si", 0.25, 0.0, 0.1684], ["Si", 0.0, 0.75, 0.1684], ["Si", 0.25, 0.5, 0.1684], ["Si", 0.5, 0.25, 0.1684], ["Si", 0.75, 0.0, 0.1684], ["Si", 0.5, 0.75, 0.1684], ["Si", 0.75, 0.5, 0.1684], ["Si", 0.125, 0.125, 0.1263], ["Si", 0.375, 0.375, 0.1263], ["Si", 0.125, 0.625, 0.1263], ["Si", 0.375, 0.875, 0.1263], ["Si", 0.625, 0.125, 0.1263], ["Si", 0.875, 0.375, 0.1263], ["Si", 0.625, 0.625, 0.1263], ["Si", 0.875, 0.875, 0.1263], ["Si", 0.9969, 0.0033, 0.083], ["Si", 0.2456, 0.2526, 0.0838], ["Si", 0.0011, 0.4982, 0.0825], ["Si", 0.2461, 0.7524, 0.0837], ["Si", 0.4955, 0.005, 0.085], ["Si", 0.7498, 0.2515, 0.082], ["Si", 0.5009, 0.4982, 0.0853], ["Si", 0.7542, 0.7482, 0.0876], ["Si", 0.1226, 0.3726, 0.0385], ["Si", 0.3676, 0.1249, 0.042], ["Si", 0.1211, 0.8767, 0.0408], ["Si", 0.3759, 0.6251, 0.0452], ["Si", 0.6199, 0.3752, 0.0406], ["Si", 0.8749, 0.1291, 0.0384], ["Si", 0.6321, 0.8797, 0.05], ["Si", 0.8735, 0.6281, 0.0437], ["Si", 0.0234, 0.2244, 0.9925], ["Si", 0.233, 0.0128, 0.9972], ["Si", 0.9673, 0.7764, 1.0], ["Si", 0.2719, 0.487, 0.0011], ["Si", 0.4692, 0.2701, 0.9992], ["Si", 0.7556, 0.9814, 0.0014], ["Si", 0.5239, 0.7425, 0.0101], ["Si", 0.724, 0.5305, 0.0027], ["O", 0.5856, 0.9593, 0.6201], ["O", 0.6077, 0.4489, 0.7564], ["O", 0.6214, 0.6385, 0.9943], ["O", 0.4967, 0.5697, 0.8315], ["O", 0.8789, 0.5944, 0.885], ["Al", 0.9882, 0.469, 0.7736], ["O", 0.0837, 0.1562, 0.679], ["O", 0.2061, 0.1504, 0.8125], ["O", 0.342, 0.1826, 0.6751], ["O", 0.5892, 0.7166, 0.7647], ["O", 0.6197, 0.9705, 0.5443], ["Al", 0.2603, 0.8929, 0.5682], ["O", 0.5373, 0.0496, 0.6998], ["Al", 0.7142, 0.3202, 0.7692], ["O", 0.0006, 0.8318, 0.7333], ["O", 0.4883, 0.3588, 0.6881], ["Al", 0.7596, 0.5113, 0.9093], ["O", 0.4935, 0.966, 0.4747], ["O", 0.5663, 0.5971, 0.6957], ["Al", 0.9178, 0.9439, 0.7631], ["O", 0.8258, 0.0473, 0.7389], ["O", 0.3644, 0.5307, 0.7639], ["O", 0.2163, 0.9192, 0.764], ["Al", 0.8693, 0.5129, 0.689], ["Al", 0.9966, 0.6954, 0.9039], ["O", 0.0056, 0.7273, 0.9557], ["Si", 0.6503, 0.7055, 0.7175], ["O", 0.4243, 0.8094, 0.6663], ["O", 0.9722, 0.2735, 0.9497], ["O", 0.7047, 0.7136, 0.836], ["O", 0.7766, 0.3387, 0.4559], ["O", 0.0031, 0.9839, 0.8094], ["O", 0.9747, 0.6564, 0.573], ["Al", 0.1698, 0.9889, 0.8087], ["O", 0.1525, 0.8103, 0.5362], ["Al", 0.1677, 0.375, 0.5113], ["Si", 0.6668, 0.2791, 0.8684], ["Al", 0.6371, 0.0726, 0.8273], ["O", 0.4601, 0.0781, 0.832], ["O", 0.6165, 0.2313, 0.6079], ["O", 0.4412, 0.9864, 0.9086], ["Al", 0.9168, 0.6989, 0.7504], ["Al", 0.1189, 0.5485, 0.6786], ["O", 0.3263, 0.3347, 0.8353], ["O", 0.9435, 0.6118, 0.7987], ["O", 0.6586, 0.8396, 0.6978], ["O", 0.7684, 0.0678, 0.5878], ["O", 0.7587, 0.6357, 0.4517], ["Al", 0.159, 0.3039, 0.8286], ["Al", 0.362, 0.1945, 0.8075], ["O", 0.6841, 0.2368, 0.8187], ["Si", 0.4113, 0.9488, 0.8581], ["O", 0.2445, 0.0527, 0.6021], ["O", 0.1649, 0.3093, 0.6304], ["Al", 0.1321, 0.6679, 0.5753], ["Al", 0.8626, 0.6889, 0.8389], ["O", 0.3755, 0.2558, 0.7565], ["O", 0.8607, 0.3765, 0.7706], ["O", 0.4734, 0.8389, 0.9771], ["Al", 0.5803, 0.085, 0.5849], ["O", 0.7477, 0.9597, 0.8397], ["O", 0.1292, 0.1193, 0.9851], ["O", 0.3803, 0.379, 0.4341], ["O", 0.8283, 0.8138, 0.7806], ["O", 0.0534, 0.9874, 0.4673], ["Al", 0.7897, 0.2216, 0.5976], ["O", 0.6395, 0.1374, 0.8838], ["Si", 0.5992, 0.4522, 0.7034], ["Al", 0.2794, 0.4067, 0.7513], ["O", 0.6261, 0.595, 0.9042], ["Si", 0.5202, 0.8888, 0.5175], ["Al", 0.5076, 0.5741, 0.7776], ["Al", 0.3555, 0.8871, 0.9456], ["Al", 0.5701, 0.0815, 0.9297], ["Al", 0.32, 0.3408, 0.6625], ["O", 0.505, 0.8339, 0.8499], ["O", 0.141, 0.6306, 0.4362], ["O", 0.7594, 0.5485, 0.5951], ["Al", 0.2747, 0.7883, 0.6564], ["O", 0.7408, 0.5281, 0.5151], ["O", 0.3093, 0.7574, 0.9209], ["O", 0.5256, 0.54, 0.4638], ["O", 0.2145, 0.2717, 0.5523], ["O", 0.1932, 0.2885, 0.4686], ["O", 0.6327, 0.136, 0.44], ["Al", 0.6767, 0.8394, 0.8017], ["O", 0.6283, 0.2121, 0.7401], ["O", 0.1622, 0.5533, 0.6222], ["O", 0.5484, 0.3588, 0.8743], ["O", 0.9887, 0.4776, 0.4676], ["O", 0.6129, 0.9805, 0.7805], ["O", 0.2376, 0.4337, 0.6983], ["O", 0.863, 0.8813, 0.9915], ["Al", 0.6687, 0.0508, 0.7344], ["Al", 0.6327, 0.627, 0.4881], ["Al", 0.7195, 0.9163, 0.5889], ["O", 0.2202, 0.5647, 0.9628], ["O", 0.7868, 0.483, 0.9613], ["O", 0.3491, 0.5248, 0.8975], ["Al", 0.1706, 0.9115, 0.4934], ["O", 0.5104, 0.2026, 0.9576], ["O", 0.0019, 0.5652, 0.7264], ["Al", 0.2158, 0.0831, 0.6598], ["O", 0.1792, 0.501, 0.545], ["O", 0.7868, 0.6416, 0.7218], ["O", 0.2684, 0.9372, 0.8496], ["O", 0.2282, 0.7772, 0.6052], ["Al", 0.4752, 0.2014, 0.7122], ["O", 0.1355, 0.395, 0.7819], ["O", 0.7946, 0.3313, 0.5583], ["O", 0.875, 0.855, 0.437], ["O", 0.9997, 0.4075, 0.6765], ["O", 0.1859, 0.7013, 0.6925], ["O", 0.5896, 0.7621, 0.5083], ["O", 0.9404, 0.8112, 0.8682], ["O", 0.241, 0.0325, 0.5269], ["O", 0.6818, 0.0158, 0.9604], ["O", 0.3693, 0.3883, 0.6118], ["Si", 0.8627, 0.6552, 0.6051], ["Si", 0.0326, 0.2754, 0.6546], ["Al", 0.8279, 0.4811, 0.4711], ["O", 0.2065, 0.9303, 0.6766], ["Al", 0.4239, 0.4476, 0.8598], ["O", 0.0484, 0.3207, 0.8641], ["Al", 0.9442, 0.2508, 0.8965], ["O", 0.787, 0.3454, 0.8888], ["O", 0.569, 0.434, 0.5596], ["O", 0.3711, 0.3797, 0.9883], ["O", 0.7343, 0.4201, 0.687], ["O", 0.913, 0.6216, 0.6512], ["Al", 0.571, 0.6798, 0.8639], ["Al", 0.2128, 0.4217, 0.5936], ["Si", 0.7159, 0.4551, 0.5594], ["Al", 0.9044, 0.9699, 0.8557], ["Si", 0.2535, 0.6204, 0.916], ["Al", 0.4959, 0.3209, 0.5869], ["O", 0.92, 0.0979, 0.8857], ["O", 0.4068, 0.873, 0.5484], ["O", 0.431, 0.1696, 0.5662], ["O", 0.7905, 0.7855, 0.602], ["Al", 0.5391, 0.9124, 0.6695], ["O", 0.9175, 0.2425, 0.6269], ["O", 0.2657, 0.8318, 0.4587], ["Al", 0.1568, 0.8463, 0.7216], ["Si", 0.2802, 0.1371, 0.5604], ["O", 0.1317, 0.6301, 0.8889]]}, "structure_after_r2scan": {"lattice_angstrom": [[10.88, 0.0, 0.0], [0.0, 10.88, 0.0], [0.0, 0.0, 32.308]], "sites_fractional": [["Si", 0.9817, 0.9601, 0.4247], ["Si", 0.2646, 0.2871, 0.4226], ["Si", 0.0365, 0.5313, 0.4186], ["Si", 0.2317, 0.7453, 0.4184], ["Si", 0.5324, 0.0242, 0.4294], ["Si", 0.7255, 0.2427, 0.42], ["Si", 0.4789, 0.4854, 0.4184], ["Si", 0.7852, 0.7507, 0.4146], ["Si", 0.1276, 0.3796, 0.3771], ["Si", 0.3737, 0.1223, 0.3871], ["Si", 0.1199, 0.8763, 0.3756], ["Si", 0.3759, 0.6332, 0.3786], ["Si", 0.6191, 0.3755, 0.3759], ["Si", 0.8777, 0.1222, 0.3852], ["Si", 0.6285, 0.8744, 0.3838], ["Si", 0.8911, 0.6211, 0.3723], ["Si", 0.998, 0.2472, 0.339], ["Si", 0.2532, 0.0041, 0.3388], ["Si", 0.0048, 0.7532, 0.3328], ["Si", 0.2533, 0.5049, 0.3362], ["Si", 0.4925, 0.2447, 0.3379], ["Si", 0.7527, 0.0006, 0.3396], ["Si", 0.5043, 0.7552, 0.338], ["Si", 0.7502, 0.4983, 0.336], ["Si", 0.125, 0.125, 0.2947], ["Si", 0.375, 0.375, 0.2947], ["Si", 0.125, 0.625, 0.2947], ["Si", 0.375, 0.875, 0.2947], ["Si", 0.625, 0.125, 0.2947], ["Si", 0.875, 0.375, 0.2947], ["Si", 0.625, 0.625, 0.2947], ["Si", 0.875, 0.875, 0.2947], ["Si", 0.0, 0.0, 0.2526], ["Si", 0.25, 0.25, 0.2526], ["Si", 0.0, 0.5, 0.2526], ["Si", 0.25, 0.75, 0.2526], ["Si", 0.5, 0.0, 0.2526], ["Si", 0.75, 0.25, 0.2526], ["Si", 0.5, 0.5, 0.2526], ["Si", 0.75, 0.75, 0.2526], ["Si", 0.125, 0.375, 0.2105], ["Si", 0.375, 0.125, 0.2105], ["Si", 0.125, 0.875, 0.2105], ["Si", 0.375, 0.625, 0.2105], ["Si", 0.625, 0.375, 0.2105], ["Si", 0.875, 0.125, 0.2105], ["Si", 0.625, 0.875, 0.2105], ["Si", 0.875, 0.625, 0.2105], ["Si", 0.0, 0.25, 0.1684], ["Si", 0.25, 0.0, 0.1684], ["Si", 0.0, 0.75, 0.1684], ["Si", 0.25, 0.5, 0.1684], ["Si", 0.5, 0.25, 0.1684], ["Si", 0.75, 0.0, 0.1684], ["Si", 0.5, 0.75, 0.1684], ["Si", 0.75, 0.5, 0.1684], ["Si", 0.125, 0.125, 0.1263], ["Si", 0.375, 0.375, 0.1263], ["Si", 0.125, 0.625, 0.1263], ["Si", 0.375, 0.875, 0.1263], ["Si", 0.625, 0.125, 0.1263], ["Si", 0.875, 0.375, 0.1263], ["Si", 0.625, 0.625, 0.1263], ["Si", 0.875, 0.875, 0.1263], ["Si", 0.9975, 0.0016, 0.0829], ["Si", 0.2468, 0.2512, 0.0834], ["Si", 0.0023, 0.4968, 0.0824], ["Si", 0.2474, 0.7511, 0.0834], ["Si", 0.4967, 0.0036, 0.0848], ["Si", 0.7508, 0.2501, 0.0818], ["Si", 0.5015, 0.4972, 0.0849], ["Si", 0.7551, 0.7469, 0.0871], ["Si", 0.1229, 0.3706, 0.0378], ["Si", 0.3681, 0.1218, 0.0417], ["Si", 0.1218, 0.875, 0.0405], ["Si", 0.3763, 0.6232, 0.0444], ["Si", 0.6201, 0.3723, 0.0404], ["Si", 0.8751, 0.1264, 0.038], ["Si", 0.6312, 0.8769, 0.0494], ["Si", 0.8748, 0.6257, 0.0432], ["Si", 0.025, 0.2204, 0.9922], ["Si", 0.2335, 0.0102, 0.997], ["Si", 0.9686, 0.7736, 0.9995], ["Si", 0.2746, 0.4826, 0.0005], ["Si", 0.4703, 0.2664, 0.9987], ["Si", 0.7571, 0.9768, 0.001], ["Si", 0.5264, 0.7373, 0.0086], ["Si", 0.7255, 0.5263, 0.0025], ["O", 0.6071, 0.9621, 0.6198], ["O", 0.6172, 0.4409, 0.7553], ["O", 0.6242, 0.6342, 0.9927], ["O", 0.5032, 0.5613, 0.8302], ["O", 0.8822, 0.584, 0.8847], ["Al", 0.9937, 0.4609, 0.7728], ["O", 0.0912, 0.1506, 0.6769], ["O", 0.2102, 0.1437, 0.8115], ["O", 0.3498, 0.1739, 0.675], ["O", 0.5953, 0.7076, 0.7629], ["O", 0.6264, 0.969, 0.5431], ["Al", 0.2666, 0.886, 0.5681], ["O", 0.5466, 0.0417, 0.6991], ["Al", 0.7211, 0.3113, 0.7696], ["O", 0.007, 0.8221, 0.7322], ["O", 0.497, 0.3487, 0.6878], ["Al", 0.7631, 0.5015, 0.9094], ["O", 0.4925, 0.9718, 0.4747], ["O", 0.5735, 0.587, 0.6939], ["Al", 0.9238, 0.9348, 0.7621], ["O", 0.8331, 0.0373, 0.7368], ["O", 0.3735, 0.5222, 0.7616], ["O", 0.2217, 0.9126, 0.7633], ["Al", 0.8762, 0.5066, 0.687], ["Al", 0.9992, 0.6859, 0.9039], ["O", 0.0074, 0.7219, 0.9554], ["Si", 0.657, 0.6954, 0.716], ["O", 0.4331, 0.81, 0.6597], ["O", 0.9737, 0.2678, 0.9489], ["O", 0.7092, 0.7043, 0.8345], ["O", 0.7713, 0.3393, 0.4545], ["O", 0.0077, 0.9736, 0.8086], ["O", 0.9824, 0.6427, 0.5711], ["Al", 0.1743, 0.9818, 0.8081], ["O", 0.1596, 0.804, 0.5354], ["Al", 0.1934, 0.3665, 0.5136], ["Si", 0.6693, 0.2694, 0.8681], ["Al", 0.6413, 0.0623, 0.8274], ["O", 0.4644, 0.0693, 0.8313], ["O", 0.6296, 0.2323, 0.607], ["O", 0.4419, 0.9808, 0.9082], ["Al", 0.9218, 0.6905, 0.7496], ["Al", 0.1308, 0.5403, 0.68], ["O", 0.3283, 0.3293, 0.8346], ["O", 0.9458, 0.6026, 0.7976], ["O", 0.6654, 0.8271, 0.6949], ["O", 0.7791, 0.0736, 0.5823], ["O", 0.7517, 0.6375, 0.4483], ["Al", 0.1617, 0.2964, 0.8279], ["Al", 0.3667, 0.1876, 0.808], ["O", 0.6903, 0.2271, 0.8184], ["Si", 0.4147, 0.9407, 0.8582], ["O", 0.256, 0.0442, 0.6022], ["O", 0.1758, 0.3052, 0.6294], ["Al", 0.1385, 0.662, 0.5755], ["Al", 0.8666, 0.6774, 0.8389], ["O", 0.3826, 0.2473, 0.7566], ["O", 0.8677, 0.3668, 0.7685], ["O", 0.477, 0.8287, 0.974], ["Al", 0.5954, 0.0857, 0.5838], ["O", 0.7534, 0.9502, 0.8386], ["O", 0.131, 0.1159, 0.9833], ["O", 0.3799, 0.3793, 0.4307], ["O", 0.8321, 0.8059, 0.7783], ["O", 0.0573, 0.9826, 0.4669], ["Al", 0.8, 0.2264, 0.595], ["O", 0.6416, 0.128, 0.8834], ["Si", 0.6083, 0.4428, 0.7025], ["Al", 0.2867, 0.3977, 0.7517], ["O", 0.6304, 0.5847, 0.9027], ["Si", 0.5241, 0.8911, 0.5168], ["Al", 0.5152, 0.5656, 0.7766], ["Al", 0.3543, 0.883, 0.9459], ["Al", 0.5699, 0.0758, 0.9299], ["Al", 0.3312, 0.3324, 0.6632], ["O", 0.5091, 0.8263, 0.8497], ["O", 0.139, 0.6329, 0.4325], ["O", 0.7549, 0.5603, 0.5912], ["Al", 0.2823, 0.7827, 0.6558], ["O", 0.7359, 0.5297, 0.5122], ["O", 0.3006, 0.7567, 0.9207], ["O", 0.5217, 0.5407, 0.4619], ["O", 0.2338, 0.2627, 0.5524], ["O", 0.1965, 0.2911, 0.4679], ["O", 0.6304, 0.1372, 0.4381], ["Al", 0.6834, 0.8314, 0.8007], ["O", 0.6359, 0.2052, 0.7397], ["O", 0.1703, 0.5507, 0.6232], ["O", 0.5496, 0.348, 0.872], ["O", 0.9774, 0.4875, 0.4625], ["O", 0.6192, 0.9727, 0.7797], ["O", 0.2459, 0.4236, 0.6984], ["O", 0.8637, 0.8772, 0.99], ["Al", 0.6764, 0.0448, 0.7343], ["Al", 0.629, 0.6286, 0.4858], ["Al", 0.7355, 0.9201, 0.5867], ["O", 0.223, 0.5569, 0.9614], ["O", 0.7881, 0.4754, 0.9614], ["O", 0.3563, 0.5286, 0.8957], ["Al", 0.1756, 0.9075, 0.4933], ["O", 0.5117, 0.1996, 0.9567], ["O", 0.0096, 0.5579, 0.7252], ["Al", 0.224, 0.0748, 0.66], ["O", 0.1952, 0.4947, 0.5459], ["O", 0.7937, 0.6318, 0.7203], ["O", 0.2723, 0.9297, 0.8486], ["O", 0.2314, 0.7717, 0.6049], ["Al", 0.483, 0.1922, 0.7127], ["O", 0.1412, 0.3877, 0.781], ["O", 0.8019, 0.3404, 0.5571], ["O", 0.8761, 0.8546, 0.4352], ["O", 0.0082, 0.4026, 0.6746], ["O", 0.1982, 0.6939, 0.6927], ["O", 0.5903, 0.7663, 0.5039], ["O", 0.9438, 0.8007, 0.8673], ["O", 0.2486, 0.0268, 0.5267], ["O", 0.6826, 0.0113, 0.9601], ["O", 0.3806, 0.3853, 0.613], ["Si", 0.8687, 0.6542, 0.6027], ["Si", 0.0427, 0.2711, 0.6527], ["Al", 0.8208, 0.4838, 0.4681], ["O", 0.2126, 0.9222, 0.6766], ["Al", 0.4276, 0.4425, 0.8594], ["O", 0.0474, 0.3121, 0.8621], ["Al", 0.9466, 0.2422, 0.8959], ["O", 0.789, 0.3361, 0.8885], ["O", 0.571, 0.4305, 0.5578], ["O", 0.373, 0.376, 0.9868], ["O", 0.7419, 0.4122, 0.6843], ["O", 0.9117, 0.6159, 0.6487], ["Al", 0.5756, 0.6718, 0.8631], ["Al", 0.2257, 0.4225, 0.5956], ["Si", 0.7166, 0.4596, 0.5573], ["Al", 0.9094, 0.9601, 0.8552], ["Si", 0.2545, 0.6165, 0.9153], ["Al", 0.5054, 0.3183, 0.5875], ["O", 0.9249, 0.0892, 0.8846], ["O", 0.4133, 0.8698, 0.5481], ["O", 0.4442, 0.1629, 0.5669], ["O", 0.8123, 0.7916, 0.5979], ["Al", 0.551, 0.9074, 0.6673], ["O", 0.9317, 0.2403, 0.6227], ["O", 0.2684, 0.8296, 0.4573], ["Al", 0.1634, 0.8375, 0.7215], ["Si", 0.2941, 0.1274, 0.5609], ["O", 0.1324, 0.6184, 0.8879]]}, "definitions": "The barrier for holes is the channel's valence edge less the insulator's, and that for electrons is the insulator's conduction edge less the channel's. By our own rule, the glass's valence edge passes over one filled level for every 20 anions, which in oxides usually puts it 0.2 to 0.7 eV under the highest, and with nitrogen can put it further. Its conduction edge passes over up to as many empty levels that are spread over fewer than ten atoms.", "run_times": ["r²SCAN and HSE06 on the channel's crystal in our DFT code (8 atoms): 26 s on 16 vCPUs (Intel Xeon).", "melt, quench and vibrations of the glass with PET-MAD, 6 runs (117 atoms): 1,820 to 1,961 s each on 4 vCPUs (AMD EPYC).", "r²SCAN relaxation of the glass in our DFT code, 6 runs (117 atoms): 81 to 266 s each on 16 vCPUs (AMD EPYC).", "levels of the glass in our DFT code, once with HSE06 and twice with dielectric-dependent PBE0, 6 runs (117 atoms): 115 to 319 s each on 16 vCPUs (AMD EPYC).", "melt and quench of the insulator on the channel with PET-MAD, 10 runs (234 atoms): 831 to 1,575 s each on 16 vCPUs (AMD EPYC, Intel Xeon).", "r²SCAN relaxation of the stack in our DFT code, 10 runs (234 atoms): 92 to 159 s each on 16 vCPUs (AMD EPYC, Intel Xeon)."]}